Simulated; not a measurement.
{"formula": "Rb2Zn3F8", "space_group": "C2/m", "property": "spin–orbit splittings at the band edges", "method": {"name": "r²SCAN with spin–orbit coupling", "program": "dft", "known_error": "In our tests on 11 semiconductors with no atom heavier than tellurium, r²SCAN's split-off energies were typically 5% under the measured ones (in Carrier and Wei, arXiv:cond-mat/0403409), while its gaps are usually too narrow, and its spin splittings have had only one test against measurement (Sakano et al., arXiv:1205.3005)."}, "notes": ["The bands, and so the gap, were made self-consistent with spin–orbit coupling, with no atom moved.", "The crystal has an inversion, which with time reversal keeps every level twofold, so no band's spins are split.", "Coordinates of k are in the reciprocal axes of the conventional cell.", "The remaining notes are on the crystal's structure and ground state.", "The gap of a halide in r²SCAN is typically 25 to 35% too narrow, by our tests."], "structure": {"cell": {"a": 13.019, "b": 6.348, "c": 5.39, "beta": 108.61}, "sites": [["Rb", "4i", 0.2744, 0, 0.8271], ["Zn", "2a", 0, 0, 0], ["Zn", "4h", 0, 0.2591, 0.5], ["F", "4i", 0.0869, 0, 0.399], ["F", "4i", 0.4017, 0, 0.5201], ["F", "8j", 0.0852, 0.2168, 0.8765]], "relaxed_in": "r²SCAN", "starting_structure": "a calculated one from the Alexandria database"}, "values": {"r²SCAN_gap_without_the_coupling_eV": 4.86, "r²SCAN_gap_with_the_coupling_eV": 4.85, "valence_top_at": "zone-boundary point k = (0, 0, 0.5)", "conduction_bottom_at": "Γ", "valence_spin_splitting_meV": 0, "valence_spin_splitting_coefficient_α_eV_Å": 0, "conduction_spin_splitting_meV": 0, "conduction_spin_splitting_coefficient_α_eV_Å": 0}, "ground_state": {"method": "r²SCAN", "program": "dft", "energy_above_hull_meV_per_atom": 49, "magnetic_order": "none"}, "notes_on_the_results": {"notes": ["Without the coupling, neither edge is a threefold level that lies clear of the other bands, so no split-off energy is given."]}, "run_times": {"this_property": ["r²SCAN+SOC single point with band energies (13 atoms, 48 k-points, with a search for the band edges over many further k-points): 26 s on 16 vCPUs (Intel Xeon)."]}}